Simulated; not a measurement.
{"fragment": "H2O", "formula": "H2O", "covered_by": "Me-amd*, 4 in the cell, or 2.5 a nm²", "abbreviations": {"Me-amd": "N,N'-dimethylacetamidinate, C4H9N2"}, "face": "Rh(111)", "about": "Part of a network of reactions for the thermal atomic layer deposition of Rh on itself. The slab was cut from the crystal at rev-vdW-DF2's lattice (a = 3.811 Å), and is 6.6 Å thick, with its lowest 50% of atoms held. In rev-vdW-DF2's tests of this slab with Cl, CO and an adatom, a finer k-mesh than the energies' moved an energy of adsorption by up to 0.01 eV (0.6%), a wider cell (where the site was the same) by 0.04 eV (2.1%), and more held layers by 0.06 eV (3.0%), where the percentages are of those energies' mean size. The clean slab has no moment in rev-vdW-DF2, but r²SCAN+rVV10 has a magnetic state that is 3 meV an atom lower, which isn't used.", "method": "Plane-wave PAW DFT in our DFT code. rev-vdW-DF2 made the structures and vibrations, from starts that learned potentials proposed, and r²SCAN+rVV10, optB88-vdW and RPBE are single points on those structures. optB88-vdW is close kin to rev-vdW-DF2, so their agreement shows little. RPBE has no dispersion, so it binds large fragments too weakly, to the slab and to each other. A star marks what is adsorbed. Energies are electronic, with no zero-point energy unless they say so. PET-MAD ran with D3 dispersion. The slab is Rh100, with its lowest 50 atoms held, in a cell of 1.57 nm² by 25 Å, with a dipole correction. Its k-mesh is 2×2 shifted for structures and 3×3 for energies, which are extrapolated from a Gaussian smearing of 0.2 eV. Each energy had a search for lower electronic states. rev-vdW-DF2's also tested for a magnet, and the other methods have spin only where it found one. In a bond or a structure the slab's atoms are marked (s) and the layer's (l), and z is from the slab's highest atom under the layer alone. Atoms count as bonded within 1.22 times the sum of their covalent radii plus 0.1 Å, and hollows of different stacking aren't told apart. Wavenumbers are with the slab held still, so by the reduced mass the stretch of a bond to one of its atoms is too low, by up to about half where that atom is much the lighter. The layer is held still too, so the stretch of a heavy atom's bond to one of its light atoms can be several times too low. The layer's copies are spectators, and whatever the equation names is added to them. Every structure has that same count, which stay whole on the slab but are arranged anew, and its energy is taken against the layer alone, as its own search arranged it, which needn't be the lowest way. What is added can squeeze the spectators into the rest of a small cell, which can cost more than on a wide face at this coverage. Only a metal atom that is added, bare or in a complex, may bond to spectators, and not if one of its ligands is their like. Any other bond to one counts as another species, and so as another step. Whether such a layer would form, or last at a process's temperature, isn't tested here.", "the_layer_alone_in_rev-vdW-DF2": {"copies_by_their_bonds": {"N to 1 Rh (×2)": 4}}, "known_errors": ["Against 9 binding energies of H, O and small molecules on Ru, Rh and Ir, derived from measurements, the mean absolute error was 0.33 eV (29% of the mean size) in rev-vdW-DF2, 0.49 (43%) in r²SCAN+rVV10, 0.33 (29%) in optB88-vdW and 0.29 (25%) in RPBE. In rev-vdW-DF2, all of them were too strong. RPBE's error is mostly that of NH₃ and two alkanes, which it binds too weakly or not at all. In rev-vdW-DF2, 7 differences between them of over 0.2 eV (0.61 on average) were 25% off, and 100% had the right sign. So rev-vdW-DF2 missed our pass mark (0.2 eV and 25%, with differences under 50% off and 85% right in sign). Trends between faces are barely tested. No measured case had a halogen, a precursor or a large ligand, or was on Mo or a compound.", "That check is of clean faces. Among spectators only two values were checked, water's binding among O on Ru and CO's barrier to burning among O on Rh (with 0.44 of a layer, against the measured 0.5), and the mean absolute error was 0.18 eV (20% of the mean size) in rev-vdW-DF2, 0.33 (37%) in r²SCAN+rVV10, 0.18 (21%) in optB88-vdW and 0.27 (30%) in RPBE. These are too few for a pass.", "A lower arrangement may exist. A fragment that is no step's reactant has seldom had such a start.", "Of 161 random states and tops on covered faces, a search twice as long from another seed found one lower by over 0.1 eV for 29 (18%), by 1.12 eV at most, and only a higher one for 25. It found one for 1 of the 2 that had none.", "In 14 random cases with no spin in the narrower cells, VASP's r²SCAN+rVV10 gave the saddles' heights over their two ends within 0.008 eV of this program's on average (1.0% of their mean size), and 0.04 eV at worst."], "search": "The learned potential PET-MAD relaxed 69 starts, and then 32 changes to the lowest. Some were set aside, as it bonded to a spectator (1 start). Another learned potential relaxed the lowest again. DFT relaxed 4 of the proposed structures.", "reaction": "H2O(g) → H2O*", "its_energy_eV": {"covered": {"rev-vdW-DF2": -0.57, "r²SCAN+rVV10": -0.64, "optB88-vdW": -0.63, "RPBE": -0.2, "range": "0.44 eV, 86% of their mean size (0.07 eV without RPBE)", "signs": "agree"}, "clean": {"rev-vdW-DF2": -0.5, "r²SCAN+rVV10": -0.64, "optB88-vdW": -0.51, "RPBE": -0.08}}, "rise_from_the_clean_face_eV": {"rev-vdW-DF2": -0.07, "r²SCAN+rVV10": 0.0, "optB88-vdW": -0.11, "RPBE": -0.12, "range": "0.12 eV, of values near zero (0.11 eV without RPBE)", "signs": "too near zero to tell"}, "in_rev-vdW-DF2": {"bonded": "it lies clear of the slab", "bonded_on_the_clean_face": "O to 1 Rh", "bonds_to_the_slab_Å": "none, and the nearest contact is 2.85 Å", "own_bonds_Å": {"O1–H2": 0.99, "O1–H3": 0.98}, "bader_charge_e": -0.07, "bader_charges_e": {"O1": -1.13, "H2": 0.53, "H3": 0.53}, "work_function_eV": {"the_layer_alone": 3.09, "with_it": 3.3}, "wavenumbers_cm-1": "52 65 99 168 209 396 1579 3437 3614", "to_the_nearest_spectators_Å": ["O1–H(l) 2.85", "O1–H(l) 2.91", "H3–H(l) 3.09"], "structure_Å": "O1 0.00 0.00 3.11; H2 0.08 -0.54 2.29; H3 -0.15 0.88 2.72; H(l) 2.38 -0.58 4.56; H(l) -2.44 -0.59 4.58; H(l) 1.92 3.11 2.16"}, "notes": ["Some of the clean face's values are from a cell of another width.", "H2O* is bound differently on the clean face (O to 1 Rh), so the two faces' values are of unlike states."], "run_times": ["a search for a fragment's layers with the learned potential PET-MAD (220 atoms): 6,507 s on 16 vCPUs (AMD EPYC).", "anneals by molecular dynamics, and relaxations with a learned potential, and not DFT (160 atoms): 91 s on one shared H100.", "relaxations with a learned potential, and not DFT, 2 runs (160 to 163 atoms): 2 s each on one shared H100.", "rev-vdW-DF2 relaxation of a slab in our DFT code, 8 runs (160 to 163 atoms): 304 to 977 s each on 16 vCPUs (AMD EPYC, Intel Xeon).", "rev-vdW-DF2 single point on a slab in our DFT code, with a search for lower electronic states, 3 runs (160 to 163 atoms): 145 to 1,406 s each on 16 vCPUs (AMD EPYC, Intel Xeon).", "a search for a fragment's poses with the learned potential PET-MAD (103 atoms): 349 s on 16 vCPUs (Intel Xeon).", "a search for a fragment's poses among spectators with the learned potential PET-MAD (163 atoms): 686 s on 16 vCPUs (Intel Xeon).", "r²SCAN+rVV10 single point on a slab in our DFT code, with a search for lower electronic states, 2 runs (160 to 163 atoms): 426 to 528 s each on 16 vCPUs (AMD EPYC, Intel Xeon).", "optB88-vdW single point on a slab in our DFT code, with a search for lower electronic states, 2 runs (160 to 163 atoms): 123 to 180 s each on 16 vCPUs (AMD EPYC, Intel Xeon).", "RPBE single point on a slab in our DFT code, with a search for lower electronic states, 2 runs (160 to 163 atoms): 175 to 185 s each on 16 vCPUs (AMD EPYC, Intel Xeon).", "rev-vdW-DF2 force constants of an adsorbate by finite differences in our DFT code (163 atoms): 783 s on 16 vCPUs (Intel Xeon)."]}